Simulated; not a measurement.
{"film": "amorphous In–Ga oxide (In:Ga = 3:1)", "defect": "one added H", "method": "Plane-wave PAW DFT in VASP 6.6.1, with the potentials In_d, Ga_d_GW, Zn, O and H, at 450 eV, in a periodic amorphous cell of about 72 metal atoms, made self-consistent at the one k-point (¼, ¼, ¼). Each run begins with a rough one in PBEsol, which in a charged cell gives a BRMIX warning, as it starts from neutral atoms. Every run is a single point at a structure that r²SCAN relaxed in our DFT code, in a cell that a learned potential had quenched. A defect's structure is a minimum from a search about one site. It needn't be the lowest there, nor its charge the stable one. The cell has one defect for about 100 O, and a uniform background cancels any charge. Its O are matched to the perfect film's by the least movement, which also names any vacant site, and a distance from the defect is from the nearest of that site and its H. r²SCAN and LAK are meta-GGAs, and HSE06 is a screened hybrid. A shift is a core electron's binding energy, as XPS sees it, less its element's mean in the perfect cell. An initial-state shift has no hole, and is that of the depth of r²SCAN's 1s level, for the metals too. A shift with the hole comes from the cost in total energy of taking an electron from one atom's O 1s, In 3d, Ga 2p or Zn 2p shell and out of the cell, while the valence electrons relax, without spin, and the atoms and the other core electrons are held. That cost less the 1s level's depth is set against its mean over eight O, or two atoms of that metal, drawn at random from the perfect cell, and the difference is added to the initial-state shift. A defect's cell is aligned with the perfect one on the levels of the half of the atoms that lie furthest from the defect. The atoms described are any hydroxyl's O, the nearest metal to any H on metal and, where electrons are trapped, the nearby metal or pair of metals whose spheres gain most s electrons in r²SCAN. Beside an H, those must also match the metals that hold the electrons in our DFT code. If that leaves no O or no metal, the most changed one is added, which is that within 4 Å whose 1s level the defect moves most, up or down. In, Ga and Zn count as bonded to O within 2.65, 2.35 and 2.5 Å, and to H within 2.45, 2.2 and 2.25, and H to O within 1.3.", "film's_making": "The film is modelled by 8 cubic, periodic and stoichiometric cells of 180 atoms, with no surface and no hydrogen of their own. A learned potential cooled each from a melt, at 10 K/ps from 1,900 to 700 K, at no pressure. r²SCAN relaxed the cells to zero pressure, though a cube keeps a shear stress of about 1 GPa, and aged them: it put a vacancy (neutral, and +2) or a proton at each O, or a hydride beside each metal atom, relaxed, undid that and relaxed again, and kept any form that was over 0.04 eV lower with no O–O or metal–metal bond. A wider search can still find lower ones. A sputtered or ALD film isn't made so, and its structure may differ.", "known_errors": "An initial-state shift can have the wrong sign beside a defect: in our first 450 or so defects, r²SCAN's hole added 0.4 to 1.0 eV at a hydroxyl, and took 0.3 to 1.0 eV from a metal with trapped electrons, 0.2 ± 0.1 from a hydride's metal and 0.1 ± 0.2 from an O beside a vacancy. Beside a charged defect that was alone, with no free carriers, the shifts would be roughly 0.2 eV higher for each positive charge and lower for each negative one, which can be 100% of them, and that isn't added. The few drawn atoms leave the zero of the shifts with a hole unsure by about 0.04 eV, or 8% of a shift of 0.5 eV. In five defects' cells, a cutoff of 600 eV or four k-points moved r²SCAN's shifts by at most 0.01 eV, or 2% of their mean size. Between gases, such shifts were within about 5% of those of PySCF with all electrons, though each metal had only two or three gases. No larger cell was tried, and no second code has repeated a film.", "lab_check": "Against hydroxyls' measured O 1s shifts in eight crystalline hydroxides and oxyhydroxides, r²SCAN's were 14% (0.16 eV) off on average, mostly too small, which passes our bar of 25%. LAK's and HSE06's were 12% off. In amorphous InGaZnO₄, ZnGa₂O₄ and ZnAl₂O₄, seven separations of O 1s from a metal's line, less the same in that metal's own oxide, were 92% (0.23 eV) off in r²SCAN, which misses that bar, though the sources themselves scatter by 0.1 to 0.3 eV. The shifts of metal–metal bonds in GaSe and InSe had the right sign and were 33% too small, but are too few for a test. No shift at a vacancy or a hydride was checked.", "series": "XPS shifts: added H atoms in amorphous In–Ga oxide (In:Ga = 3:1)", "cell": {"name": "cell 6, site 129", "atoms_with_no_defect": "In54 Ga18 O108", "side_Å": 13.28, "film's_density_g/cm³": 6.51}, "charge": "+1", "hydrogen_is": "a hydroxyl", "atoms_within_4_Å_of_the_defect_or_described_below,_by_their_numbers_in_this_cell,_xyz_in_Å": "H 180: 0.00 0.00 0.00; O 112: 0.40 -0.81 0.38; O 150: -0.66 1.74 -0.65; In 50: -0.49 0.44 2.32; O 129: -2.21 0.03 1.08; O 98: 1.30 1.42 1.63; In 51: 1.17 1.64 -1.57; In 42: -0.46 -2.35 -1.01; In 47: 2.62 -0.17 1.02; In 4: -2.55 0.79 -1.21; O 94: -1.94 -1.19 -2.10; O 165: 2.84 0.42 -1.18; O 179: 0.08 0.53 -3.17; O 91: 1.29 -2.08 -2.15; O 102: -0.52 -1.74 3.04; In 14: -1.47 3.18 0.61; O 92: -1.75 -3.09 0.53; O 130: -1.76 2.20 2.54; O 115: 3.11 -2.22 0.84; In 38: -3.24 -1.77 1.30; O 87: 0.76 -3.86 0.03; In 37: -0.15 -3.47 1.85; Ga 68: -1.10 -0.73 -3.74", "atoms": [{"line": "O 1s of atom 112", "is": "a hydroxyl's O", "neighbours_(and_how_many_O_each_metal_has)": "In at 2.24 Å (6 O), In at 2.40 Å (6 O), In at 2.47 Å (6 O); H at 0.977 Å", "from_the_defect_Å": 0.98, "in_the_perfect_film": "In at 2.19 Å (6 O), In at 2.23 Å (6 O), In at 2.29 Å (6 O), In at 2.36 Å (6 O)", "moved_from_there_Å": 0.58, "initial-state_shift_in_r²SCAN_eV": 0.71, "of_which_the_change_from_the_perfect_film_eV": 1.01, "shift_with_the_hole_eV": {"r²SCAN": 1.31, "LAK": 1.47, "HSE06": 1.29}}, {"line": "In 3d of atom 37", "is": "the most changed metal within 4 Å", "neighbours": "O at 2.05, 2.08, 2.11, 2.13 and 2.33 Å; nearest metal Ga at 2.99 Å", "from_the_defect_Å": 3.94, "in_the_perfect_film": "O at 2.09, 2.12, 2.14, 2.15, 2.30 and 2.36 Å; nearest metal In at 2.94 Å", "moved_from_there_Å": 0.29, "initial-state_shift_in_r²SCAN_eV": 0.37, "of_which_the_change_from_the_perfect_film_eV": 0.45, "shift_with_the_hole_eV": {"r²SCAN": 0.45, "LAK": 0.45, "HSE06": 0.46}}], "other_atoms_within_4_Å": {"columns": "the atom (and its neighbours), its distance from the defect in Å, its initial-state shift in r²SCAN, and the change in that from the perfect film, in eV", "rows": ["O 150 (In3) 1.97 0.47 0.26", "In 50 (6 O) 2.41 0.64 0.18", "O 129 (In4) 2.47 -0.03 -0.04", "O 98 (In3) 2.52 -0.09 0.08", "In 51 (5 O) 2.55 0.33 0.06", "In 42 (6 O) 2.60 0.08 0.05", "In 47 (6 O) 2.82 0.21 0.23", "In 4 (6 O) 2.93 0.06 0.19", "O 94 (In3Ga) 3.10 1.03 0.19", "O 165 (In4) 3.11 0.50 0.04", "O 179 (In2Ga) 3.22 0.17 0.09", "O 91 (In3Ga) 3.26 -0.21 0.01", "O 102 (In3Ga) 3.54 0.93 0.33", "In 14 (5 O) 3.56 0.27 0.10", "O 92 (In3Ga) 3.59 0.27 0.25", "O 130 (In4) 3.80 0.30 0.04", "O 115 (In2Ga) 3.91 -0.17 0.10", "In 38 (5 O) 3.91 -0.25 0.07", "O 87 (In4) 3.93 -0.02 0.28", "Ga 68 (4 O) 3.96 0.41 0.17"]}, "initial-state_shifts_in_r²SCAN_of_the_cell's_107_O_other_than_a_hydroxyl's": {"mean_change_from_the_perfect_film_of_the_12_within_4_Å_eV": 0.14, "greatest_eV": {"here": 1.03, "at_the_same_sites_in_the_perfect_film": 0.85}, "number_over_+0.8_eV": {"here": 3, "at_the_same_sites_in_the_perfect_film": 3}}, "rough_addition_to_the_shifts_beside_the_defect_if_it_were_alone,_with_no_background_or_free_carriers,_as_a_point_charge_in_the_film's_calculated_static_permittivity_eV": 0.17, "mean_seconds_for_one_hole_on_16_vCPUs,_with_the_last_two_starting_from_r²SCAN's_orbitals": {"the start in PBEsol": 338, "r²SCAN": 525, "LAK": 810, "HSE06": 2936}, "run_times": ["r²SCAN ground state, with core levels and field gradients, in VASP, 2 runs (180 to 181 atoms): 853 to 885 s each on 16 vCPUs (AMD EPYC).", "single points with a core hole in r²SCAN, then LAK, then HSE06, in VASP, 2 runs (181 atoms): 4,204 to 5,018 s each on 16 vCPUs (AMD EPYC).", "LAK ground state, with core levels and field gradients, in VASP (181 atoms): 1,062 s on 16 vCPUs (AMD EPYC).", "HSE06 ground state, with core levels and field gradients, in VASP (181 atoms): 3,060 s on 16 vCPUs (AMD EPYC)."]}